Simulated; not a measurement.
{"formula": "Sc4Pt3", "space_group": "R-3m", "property": "relaxed structure and formation energy", "method": {"name": "r²SCAN", "program": "our DFT code", "known_error": "On alloys and other crystals with few anions or none in our tests, it missed measured formation enthalpies by 0.05 eV per atom and volumes by 1.5% on average. Its competing phases and elements may have used any of our builds. Put on one zero, their energies agreed within 0.13 meV per atom in nine of ten, but about one magnetic run in fifty ended in another state."}, "notes": ["A learned potential took the relaxation's first steps, and DFT finished it. No distortion of lower symmetry was looked for, except any that an order of spins or orbitals brings, so the crystal may be unstable against one.", "The values with spin–orbit coupling rest on a further run, with no atom moved. All the others leave it out. In our tests on six compounds, our DFT code and VASP differed by 0.01 eV per atom on average in the coupling's effect on the formation energy.", "The hull is built from a list of measured and predicted phases of these elements, in the same method. Most of those were relaxed by a learned potential and then loosely by DFT, which in a few left the potential's cell as it was.", "In our tests the cohesive energies of 22 transition metals missed by 0.4 eV per atom on average, and a compound carries its elements' errors in proportion.", "The states at the Fermi level are averaged over about 0.1 eV.", "A label such as Sc1 counts that element's sites, in the structure's order.", "The formation energy is relative to hcp Sc (ferromagnetic in r²SCAN, unlike the real metal; the moments lower that metal by about 40 meV per Sc atom) and fcc Pt.", "Our list of phases has no other structure of this formula, so none was compared."], "values": {"formation_energy_eV_per_atom": -1.2, "energy_above_hull_meV_per_atom": 4, "cohesive_energy_eV_per_atom": 5.94, "band_gap_eV": 0.0, "states_at_fermi_level_per_eV_per_atom": 0.48, "unenhanced_sommerfeld_coefficient_mJ_per_K2_per_mol_of_atoms": 1.13, "density_g_per_cm3": 9.31, "volume_Å3_per_atom": 19.48, "magnetic_order": "none", "formation_energy_with_spin_orbit_eV_per_atom": -1.189, "band_gap_with_spin_orbit_eV": 0.0, "states_at_fermi_level_with_spin_orbit_per_eV_per_atom": 0.47, "dimensions_of_bonding": 3, "is_polar": false, "nearest_neighbours_Å": {"Sc–Pt": 2.76}, "neighbours": {"Sc1": "5 Pt (1 at 2.76, 3 at 2.83 and 1 at 2.84 Å) and 6 Sc (3 at 3.19 and 3 at 3.24 Å)", "Sc2": "7 Pt (3 at 2.79, 3 at 2.83 and 1 at 2.85 Å) and 6 Sc (3 at 3.24 and 3 at 3.31 Å)", "Pt1": "8 Sc (6 at 2.83 and 2 at 2.84 Å) and 6 Pt at 3.24 Å", "Pt2": "8 Sc at 2.76 to 2.85 Å and 3 Pt at 3.24 Å"}, "lowest_mixture_of_other_formulas": [{"formula": "Sc3Pt2", "space_group": "P-3m1", "share_of_atoms": 0.714, "formation_energy_eV_per_atom": -1.157, "structure_is_from": "OQMD"}, {"formula": "ScPt", "space_group": "Cmcm", "share_of_atoms": 0.286, "formation_energy_eV_per_atom": -1.32, "structure_is_from": "OQMD"}], "energy_above_that_mixture_meV_per_atom": 4}, "structure": {"cell": {"a": 4.596, "c": 22.369}, "sites": [["Sc", "6c", 0, 0, 0.1272], ["Sc", "6c", 0, 0, 0.3777], ["Pt", "3a", 0, 0, 0], ["Pt", "6c", 0, 0, 0.2505]], "relaxed_in": "r²SCAN", "before_relaxation": {"source": "a calculated one from the Alexandria database", "space_group": "R-3m", "cell": {"a": 4.613, "c": 22.517}, "sites": [["Sc", "6c", 0, 0, 0.1273], ["Sc", "6c", 0, 0, 0.3778], ["Pt", "3a", 0, 0, 0], ["Pt", "6c", 0, 0, 0.2502]]}}, "notes_on_the_results": {"notes": ["The ScPt in the mixture lies 15 meV per atom below a measured form, which is in space group Pm-3m (COD 1523662).", "The relaxed crystal is itself among the listed phases, one from Alexandria.", "No lower state came from starting with parallel spins."]}, "run_times": {"relaxation_and_ground_state": ["The learned potential PET-MAD, first guess at the structure, which DFT may not use (7 atoms): 13 s on 4 vCPUs (AMD EPYC).", "Our DFT code, r²SCAN single point, 5 runs (7 atoms): from 6 s (64 k-points, spin-polarised) to 16 s (864 k-points) on 4 vCPUs (AMD EPYC), summing to 44 s.", "Our DFT code, r²SCAN relaxation (7 atoms, 256 k-points, 4 steps): 11 s on 4 vCPUs (AMD EPYC).", "Our DFT code, r²SCAN single point with band energies (7 atoms, 392 k-points, bands at 154 k-points): 14 s on 4 vCPUs (AMD EPYC).", "Our DFT code, r²SCAN single point with density of states (7 atoms, 196 k-points, 1,568-point k-mesh for the density of states): 13 s on 4 vCPUs (AMD EPYC).", "Our DFT code, r²SCAN+SOC single point with density of states (7 atoms, 196 k-points, 1,568-point k-mesh for the density of states): 16 s on 16 vCPUs (AMD EPYC).", "Together these used 11 vCPU-minutes."]}}